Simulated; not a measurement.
{"formula": "SrCaW2O8", "space_group": "I-4m2", "property": "lattice thermal conductivity", "of": {"temperature_K": 300}, "method": {"name": "the phonons' Boltzmann equation with three-phonon, four-phonon and isotope scattering, and wave-like tunnelling between branches, on forces from r²SCAN", "program": "The DFT code, phono3py 4.13 and FourPhonon 1.3, with our own scripts for the force constants", "known_error": "In our tests near 300 K, some in PBEsol, crystals that were too anharmonic for this method or had imaginary modes came out at 0.3 to 4 times the measured value."}, "notes": ["Sr and Ca are ordered here on sites with like surroundings, over which a real sample may mix them at random. The conductivity is the ordered model's. Scattering by disorder is left out, so the disordered alloy's may be several times lower, above all where it mixes unlike masses.", "An element's sites are numbered in the order in which the structure lists them.", "Wavevectors q are in the reciprocal axes of the conventional cell.", "The values leave out spin–orbit coupling.", "The remaining notes are on the crystal's structure and ground state.", "In a wide-gap oxide of Ti, V, Nb, Ta, Mo or W, the gap in r²SCAN is typically 0 to 15% below the measured edge of absorption, by our tests."], "caution": "Some of these results are doubtful; see the notes after them.", "values": {"conductivity_W_per_m_K": null}, "structure": {"cell": {"a": 7.539, "c": 6.753}, "sites": [["Sr", "2a", 0, 0, 0], ["Ca", "2c", 0, 0.5, 0.25], ["W", "2b", 0, 0, 0.5], ["W", "2d", 0, 0.5, 0.75], ["O", "8i", 0.1882, 0, 0.6594], ["O", "8i", 0.3168, 0, 0.0849]], "relaxed_in": "r²SCAN", "starting_structure": "a calculated one from the Alexandria database"}, "ground_state": {"method": "r²SCAN", "program": "dft", "energy_above_hull_meV_per_atom": 63, "magnetic_order": "none"}, "notes_on_the_results": {"notes": ["The conductivity isn't settled, since the calculation gives its phonons a mean width of 12.9% of their frequencies, which is too wide for the method, whose limit is 8%. That width may be the method's error, since the crystal has stiff bonds, with phonons up to 982 cm⁻¹, and where such bonds swing, as in a molecular ion, this method can overstate four-phonon scattering. Without four-phonon scattering, whose calculated rates are unsure once they are so high, the mean width would be 6.1%. The fitted force constants give no imaginary phonon.", "The solution itself came to 1.20 W/(m K), as a mean over directions. That and the figures below may be far off, and count as no values. In our tests, crystals that were too anharmonic mostly came out at 0.4 to 0.9 times their measured conductivities, but CuI at 4 times. The force constants were fitted to the forces in 118 randomly displaced supercells, with Born charges found by perturbation theory with r²SCAN.", "By direction, the solution came to 1.27 W/(m K) in the plane of a and b, and 1.06 along c.", "The heat capacity is 1.99 MJ/(m³ K). In displacements as large as classical thermal motion's, the cubic forces are 14% of the harmonic ones. The strongest bonds set that figure, which says little of a loosely held atom. Over all the modes, most of which carry little heat, the phonons' widths are on average 12.9% of their frequencies, and would be 6.1% without four-phonon scattering. Four-phonon collisions make 34% of the scattering of those that carry the heat.", "Half of the heat is carried by phonons below 41 cm⁻¹, and nine tenths below 195, in a spectrum that reaches 982 and whose widest gap runs from 397 to 824. Half is carried by free paths of over 11 nm, in modes that hold 0.81% of the heat capacity. Half is carried by phonons that are faster than 2.4 km/s, and half by those that live longer than 3.5 ps. These medians follow whichever modes still carry the heat, so more scattering can raise them.", "By frequency, in steps of 50 cm⁻¹ from zero, the shares of the heat are 68, 14, 6, 3, 2, 1 and 4%, with 2% above 350. By branch, counted from the lowest at each wavevector, the first 6 carry 29, 26, 20, 1, 1 and 3%, and the other 30 together 19%.", "These are the 8 modes with the largest shares of the heat on this mesh of 686 wavevectors, each with its number of equivalent wavevectors, its frequency, speed and lifetime, and their joint share: branch 3 at q = (1/7, 0, 1/7), ×8, 44 cm⁻¹, 4.4 km/s, 5.7 ps, 5.7%; branch 2 at q = (1/7, 0, 0), ×4, 14 cm⁻¹, 2.1 km/s, 44 ps, 5.6%; branch 3 at q = (1/7, 0, 0), ×4, 31 cm⁻¹, 4.7 km/s, 6.0 ps, 3.6%; branch 2 at q = (2/7, 1/7, 0), ×8, 33 cm⁻¹, 3.7 km/s, 5.6 ps, 2.9%; branch 3 at q = (1/7, 1/7, 1/7), ×8, 48 cm⁻¹, 4.1 km/s, 3.5 ps, 2.6%; branch 2 at q = (1/7, 0, 1/7), ×8, 29 cm⁻¹, 2.9 km/s, 5.9 ps, 2.5%; branch 1 at q = (2/7, 1/7, 1/7), ×16, 34 cm⁻¹, 2.7 km/s, 4.4 ps, 2.5%; branch 3 at q = (0, 0, 1/7), ×2, 37 cm⁻¹, 5.0 km/s, 6.0 ps, 2.4%. The modes nearest Γ also stand for the longer waves that the mesh misses, so their shares, and those of the lowest frequencies, depend on the mesh. The four-phonon rates are sampled at random, so the lifetime and share of a mode that is scattered mostly that way can be far off.", "It would be 46% higher without four-phonon scattering, the same with one isotope of each element, and the same by relaxation times, which treat every collision as resisting the flow. Tunnelling between modes gives 34% of it, or 0.41 W/(m K), which is left out of the shares of the heat above. Our own correction for the longest sound waves, which phono3py's mesh samples poorly, gives 9% of the conductivity. In grains of 100 nm, whose walls scatter every phonon, it is 1.08 W/(m K), or 90% as much. That includes 0.41 W/(m K) of tunnelling, which was calculated again with the walls' scattering added to the modes' widths. Of the heat in those grains, tunnelling aside, half is carried below 43 cm⁻¹ and nine tenths below 207, and the lowest three branches carry 72%. With tunnelling, the conductivity within such a grain is 1.14 W/(m K) along a, 1.14 along b and 0.96 along c. Tunnelling isn't calculated again for the mean values without four-phonon scattering and with one isotope of each element, but is held at 0.41 W/(m K).", "By the fitted force constants, the lowest optical mode at Γ is 58 cm⁻¹, moving the atoms mostly perpendicular to c, with 100% of its kinetic energy on O (73% on O2 and 27% on O1); and the lowest mode of the waves that double the cell, at the zone-boundary point q = (0, 0, 1), is 35 cm⁻¹, moving the atoms mostly perpendicular to c, with 62% of its kinetic energy on W (37% on W2 and 25% on W1), 18% on O (11% on O2) and 14% on Sr. Under 40 cm⁻¹ the fit can be off by tens of cm⁻¹, and can hide a weak instability. A mode can be low because its atoms are heavy, so these shares needn't show which atom is held most loosely.", "At 300 K its phonons are strongly damped. Heat then also shifts their frequencies, which is left out, and can change the value by a third or more. The widths and the four-phonon share may be too high, and the conductivity too low, since the crystal has stiff bonds, with phonons up to 982 cm⁻¹, and where such bonds swing, as in a molecular ion, this method can overstate four-phonon scattering.", "A separate calculation of its harmonic spectrum, by frozen waves, found no imaginary mode at its own wavevectors."]}, "run_times": {"this_property": ["Drawing of randomly displaced supercells: 2 s on 4 vCPUs (Intel Xeon).", "r²SCAN single point, 90 runs: from 14 s (36 atoms, 4 k-points) to 34 s (36 atoms, 12 k-points) on 4 vCPUs (Intel Xeon), summing to 38 min.", "r²SCAN single point, 32 runs: from 7 s (48 atoms, 2×2×2 k-mesh) to 16 s (60 atoms, 2×2×2 k-mesh) on 16 vCPUs (Intel Xeon), summing to 6.1 min.", "r²SCAN DFPT permittivity and Born charges with their ground state (12 atoms, 45 k-points, further k-points of its own for the field's response): 36 s on 4 vCPUs (Intel Xeon).", "phono3py and FourPhonon, phonon Boltzmann transport with three-phonon scattering and randomly sampled four-phonon processes, after a fit of force constants to given forces (12 atoms, 686 three-phonon q-points): 2.8 min on 16 vCPUs (AMD EPYC).", "Together these used 4.9 vCPU-hours."]}}